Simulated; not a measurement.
{"formula": "Ca6N3HI2", "space_group": "P-3m1", "property": "orbital make-up of the electronic states", "method": {"name": "r²SCAN, with Löwdin's projections of the states", "program": "our DFT code", "known_error": "In our tests on 61 crystals, our DFT code and VASP agreed within 0.05 eV on a centre and 1 point on a share nine times in ten, but another choice of orbitals often changes a share by 10 to 60% of itself, and typically moves a centre by 0.1 eV, or by 0.3 for an early metal's d and 0.7 for a metal's p."}, "notes": ["Our DFT code projects the states on free atoms' orbitals, made orthogonal by Löwdin's method, and our own script averages over energy, so counts and shares are approximate.", "A shell's centre is the mean energy of the middle 80% of its filled states, over all its element's atoms, and its marks are the means around their 10% and 90% points. Its count includes its share of the bonds, so a formally empty shell has one too.", "What a shell has below the lowest energy that is counted, as in the 2s bands of N, O and F, is left out, so its count can be short.", "Energies are from the valence-band top, and states are counted down to −12 eV. A shell may have gaps between its marks, so its centre is a mean and needn't be a level. Weight in a distant band can pull a mark far out, and the centre too.", "The shares of the highest filled and the lowest empty state are means over any states that are degenerate with them. Those within 0.3 eV can differ, since a flatter band nearby can outweigh that state.", "The rest of the states lies in shells that aren't named, such as most elements' outer s, or in no orbital, as between the atoms. Most metals' empty p shells aren't projected on, so their neighbours' counts and shares take in part of that weight.", "The empty d shell of Ca is projected on for the shares, and not for the counts.", "The d shell of Ca is wide enough to take in part of the neighbours' states, so its weight in the filled states can be too high.", "These states are calculated without spin–orbit coupling, which would split I 5p.", "The remaining notes are on the crystal's structure and ground state.", "The gap in r²SCAN is typically 20 to 30% too narrow, by our tests.", "With spin–orbit coupling a gap in r²SCAN is usually too narrow, so it needn't be nearer the real one than the gap without."], "structure": {"cell": {"a": 3.737, "c": 20.302}, "sites": [["Ca", "2c", 0, 0, 0.3014], ["Ca", "2d", "1/3", "2/3", 0.0593], ["Ca", "2d", "1/3", "2/3", 0.5801], ["N", "1a", 0, 0, 0], ["N", "2d", "1/3", "2/3", 0.3607], ["H", "1b", 0, 0, 0.5], ["I", "2d", "1/3", "2/3", 0.8196]], "relaxed_in": "r²SCAN", "starting_structure": "a calculated one, made by putting other elements into a structure from the Materials Project or the Crystallography Open Database and relaxing it with the learned potential PET-OMat"}, "values": {"filled_shells": {"N 2p": {"electrons_per_atom": 4.9, "centre_eV": -0.45, "lower_mark_eV": -1.0, "upper_mark_eV": -0.2}, "H 1s": {"electrons_per_atom": 1.6, "centre_eV": -2.99, "lower_mark_eV": -3.7, "upper_mark_eV": -1.6}, "I 5p": {"electrons_per_atom": 5.7, "centre_eV": -2.98, "lower_mark_eV": -4.4, "upper_mark_eV": -1.1}}, "shares_within_0.3_eV_of_the_valence_band_top_percent": {"N 2p": 76, "Ca 3d": 19, "I 5p": 2, "H 1s": 1, "the rest": 3}, "shares_within_0.3_eV_of_the_conduction_band_bottom_percent": {"Ca 3d": 68, "N 2p": 4, "the rest": 27}, "shares_of_the_highest_filled_state_percent": {"N 2p": 52, "I 5p": 34, "Ca 3d": 12, "the rest": 1}, "shares_of_the_lowest_empty_state_percent": {"Ca 3d": 66, "N 2p": 3, "the rest": 31}}, "ground_state": {"method": "r²SCAN", "program": "our DFT code", "energy_above_hull_meV_per_atom": 18, "magnetic_order": "none"}, "run_times": {"this_property": ["Our DFT code, r²SCAN single point with density of states, 2 runs (12 atoms, 192 k-points, 867-point k-mesh for the density of states): 17 to 21 s each on 16 vCPUs (Intel Xeon).", "Of these, the runs added for the analysis of the shells (methods run: r²SCAN) used 4.5 vCPU-minutes.", "Of these, the runs added for the analysis of the band edges (methods run: r²SCAN) used 5.6 vCPU-minutes.", "A calculation may also rest on runs that weren't added for it."]}}